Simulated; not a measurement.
{"formula": "ZnMnZrS4", "space_group": "Imma", "property": "magnetic moments under pressure", "method": {"name": "r²SCAN, from cells of slightly less and more volume with the shape and atoms relaxed, at 0 K", "program": "dft", "known_error": "In our tests of r²SCAN on three strongly magnetic metals, the net moment's fall with pressure was within 12% of the measured one in two of them, but three times too small in YFe₂, and in 29 crystals whose d ln m/d ln V was 1 or more, another meta-GGA found no magnetic order in half, and typically differed by a factor of two in the rest."}, "notes": ["The remaining notes are on the crystal's structure and ground state.", "r²SCAN can give a metal moments that are too large, or that the real one lacks, and can choose the wrong order."], "caution": "The crystal's structure or ground state is in some doubt; see the notes after the results.", "structure": {"cell": {"a": 7.314, "b": 7.418, "c": 10.545}, "sites": [["Zn", "4e", 0, 0.25, 0.6413], ["Mn", "4c", 0.25, 0.25, 0.25], ["Zr", "4a", 0, 0, 0], ["S", "8h", 0, 0.0142, 0.2421], ["S", "8i", 0.2444, 0.25, 0.0001]], "relaxed_in": "r²SCAN", "starting_structure": "a calculated one from the Alexandria database"}, "values": {"log_moment_slope_with_log_volume": 0.23, "hydrostatic_bulk_modulus_GPa": 75.1}, "ground_state": {"method": "r²SCAN", "program": "dft", "energy_above_hull_meV_per_atom": 52, "magnetic_order": "antiferromagnetic"}, "notes_on_the_results": {"notes": ["With 2% less and more volume (steps of 0.02 in ln V), and the shape and atoms relaxed, in the same magnetic order, the pressure changes by +1.56 and −1.44 GPa, which is a bulk modulus of 75.1 GPa. Each 1% of volume changes a by 0.36%, b by 0.30% and c by 0.34%.", "The integral of the spin density's size, which is 0.68 μB per atom, changes by −0.49% when squeezed and by +0.44% when stretched, so d ln m/d ln V is 0.23.", "The remaining notes are on the crystal's structure and ground state.", "The ground state's bands, in r²SCAN, touch or overlap only slightly, and that functional can close a real gap."]}, "run_times": {"this_property": ["r²SCAN relaxation in a fixed cell, 6 runs (28 atoms, 150 k-points, spin-polarised): from 47 s (2 steps) to 2.1 min (4 steps) on 16 vCPUs, summing to 9.0 min."]}}